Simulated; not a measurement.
{"formula": "CsAuO", "space_group": "I4/mmm", "property": "effective masses", "method": {"name": "r²SCAN+rVV10 without spin–orbit coupling or phonons, as the bare bands' conductivity masses, averaged over each edge's carriers at 300 K", "program": "The DFT code and BoltzTraP2 26.3.1", "known_error": "We have no test on bands as narrow as its holes', whose masses depend strongly on the functional, and whose real carriers often hop as small polarons, while in our tests the electrons' masses of 12 semiconductors were 8% off HSE06's."}, "notes": ["A carrier's mass is the harmonic mean over directions.", "The distance to the next band is the least at one k-point, among the states within 0.1 eV of the edge.", "Spin–orbit coupling on its heavy atoms can change the masses markedly.", "Values are capped at 50 mₑ. A heavier mass is only rough, and the interpolation's noise can make it far too light.", "Coordinates of k are in the reciprocal axes of the conventional cell.", "The remaining notes are on the crystal's structure and ground state.", "In our tests on compounds of Rh, Ir, Pd, Pt or Au with oxygen or a halogen, the gap in r²SCAN+rVV10 was typically 30 to 50% narrower than HSE06's, which may itself be too wide."], "caution": "The crystal's structure or ground state is in some doubt; see the notes after the results.", "values": {"electron_mass_mₑ": 0.32, "electron_masses_by_direction_mₑ": {"in the ab plane": 0.23, "along c": 1.0}, "electron_density_of_states_mass_mₑ": 0.37, "effective_density_of_conduction_states_at_300_K_per_cm3": 5.7e+18, "conduction_bottom_at": "Γ", "distance_to_the_next_conduction_band_eV": 0.68, "hole_mass_mₑ": 6.2, "hole_masses_by_direction_mₑ": {"in the ab plane": "over 50", "along c": 2.1}, "hole_density_of_states_mass_mₑ": 12, "effective_density_of_valence_states_at_300_K_per_cm3": 1e+21, "valence_top_at": "zone-boundary point k = (0.5, 0.5, 0)", "distance_to_the_next_valence_band_eV": 0.68}, "structure": {"cell": {"a": 10.092, "c": 6.137}, "sites": [["Cs", "8i", 0.2981, 0, 0], ["Au", "8h", 0.3532, 0.3532, 0], ["O", "8j", 0.2163, 0.5, 0]], "relaxed_in": "r²SCAN+rVV10", "starting_structure": "a calculated one from the Materials Project"}, "ground_state": {"method": "r²SCAN+rVV10", "program": "dft", "energy_above_hull_meV_per_atom": 0, "magnetic_order": "none"}, "notes_on_the_results": {"notes": ["The valence band comes within 0.02 eV of its top at Γ too.", "Holes, whose edge lies at the zone-boundary point k = (0.5, 0.5, 0): 430 mₑ in the ab plane and 2.08 along c, with a harmonic mean of 6.18. Their band comes within 0.02 eV of that edge at Γ, where the gap counts as direct. Their density-of-states mass, with all bands and valleys, is 11.9 mₑ. At the edge's own wavevector, the next band lies 0.68 eV lower. Among the states within 0.1 eV of the edge, that vertical distance is no smaller.", "The remaining notes are on the crystal's structure and ground state.", "Learned potentials relaxed some other structures of this formula and put them higher, and DFT didn't calculate them, so one may still be lower."]}, "run_times": {"this_property": ["r²SCAN+rVV10 single point with band energies (12 atoms, 32 k-points, bands at 26 k-points): 12 s on 4 vCPUs (AMD EPYC).", "r²SCAN+rVV10 single point with band energies, 5 runs (12 atoms, 32 k-points): from 11 s (bands at 165 k-points) to 20 s (bands at 320 k-points) on 16 vCPUs (AMD EPYC), summing to 74 s.", "BoltzTraP2, band interpolation and Boltzmann transport (12 atoms, 2 bands, 383 irreducible k-points): 6 s on 4 vCPUs (AMD EPYC).", "Together these used 21 vCPU-minutes."]}}